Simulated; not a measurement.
{"formula": "SrBe2N2", "space_group": "I4/mcm", "property": "point defect", "of": {"defect": "S on N's site"}, "method": {"name": "HSE06 supercell at one k-point, with the atoms held where r²SCAN left them after a search in PBEsol, and corrected for its size", "program": "VASP 6.6.1, with our DFT code for the band gap and the permittivities, and pydefect 0.10.1 for the correction"}, "notes": ["Charges from +1 to −1 were calculated, in a supercell of 80 atoms whose images lie 10.9 Å apart. There, at one mean-value k-point, away from Γ, VASP relaxed ten defect structures with PBEsol, and then, with r²SCAN, the best at each charge that the defect held. A relaxation stops, often at its first step in the second functional, once it is predicted to gain under 4 meV more in the first or 8 meV in the second, and that gain is counted. One that runs out of steps may have up to 50 meV left. The size correction (after Kumagai and Oba) uses a static permittivity of 10.3 to 15.2 by axis.", "Only the nearest neighbours are listed, so longer bonds may be left out.", "The remaining notes are on the crystal's structure and ground state.", "The gap in r²SCAN is typically 20 to 30% too narrow, by our tests."], "caution": "Some of these results are doubtful; see the notes after them.", "structure": {"cell": {"a": 5.598, "c": 7.564}, "sites": [["Sr", "4a", 0, 0, 0.25], ["Be", "8h", 0.127, 0.627, 0], ["N", "8h", 0.3321, 0.8321, 0]], "relaxed_in": "r²SCAN", "starting_structure": "a measured one from the Crystallography Open Database"}, "values": {"host_band_gap_eV": 3.06, "stable_charges": [1, 0], "transition_levels": [{"charges": "+1/0", "above_valence_band_eV": 3.02, "below_conduction_band_eV": 0.04, "kind": "shallow donor"}]}, "ground_state": {"method": "r²SCAN", "program": "our DFT code", "energy_above_hull_meV_per_atom": 0, "magnetic_order": "none"}, "notes_on_the_results": {"notes": ["VASP then ran HSE06 on two of the defect's structures and on the perfect cell, with the atoms held. Those are the states that were stable in r²SCAN or might become so, and the hybrid hasn't tested any other charge. The valence-band top is the perfect cell's highest level, moved by r²SCAN's step from its k-point to the true top, and the gap of 3.1 eV is HSE06's by our DFT code.", "As the Fermi level rises through the gap, the defect's charge goes from +1 to 0. (+1/0) is shallow: no deeper state of its electron was found, and a hydrogen-like model with a calculated band mass of 0.42 free-electron masses binds it by roughly 0.041 eV. No negative state was found to be stable in the gap.", "Counting from the valence-band top, the study from r²SCAN's energies, in the same gap, has (+1/0) shallow, about 0.041 eV from the conduction-band bottom by a hydrogen-like model.", "At a charge of +1, it has 3 Be at 1.92 to 2.01 Å, where N had 3 Be at 1.62 to 1.67 Å.", "In HSE06 some of the charge is in a band at a charge of 0, so that state is left out.", "At a charge of −1 the extra electrons spread widely from each of the search's usual starting structures that settled in PBEsol, whose conduction band lies too low. So four distorted starting structures were relaxed again at a k-point where that band lies 0.38 eV higher. None gave a settled structure with those electrons localised in the gap. A DX centre isn't ruled out.", "These further numbers aren't settled. A state at a charge of 0 isn't counted, since some of the charge is in a band. If it is counted, then by HSE06's own states, at +1 and 0, (+1/0) lies 0.06 eV inside the conduction band. The energy of so spread an electron depends on the cell. At its one k-point, the perfect crystal's lowest empty level lies 0.42 eV above the conduction-band bottom, and the electron gains up to 0.14 eV by exchange with itself.", "A shallow level's depth isn't the hybrid's own, since the model takes its mass and permittivity from the study in r²SCAN. HSE06 often makes so wide a gap too narrow, by a few tenths of an eV or, in the widest, by over 2 eV, so levels may lie further from one edge or both than is given, and one just inside the true gap may be missed."], "on_the_method": {"known_error": "Twenty donors' levels were 0.13 eV from measured ones on average, but the eight deeper than 0.1 eV were 0.3 off and the worst 1.2."}}, "run_times": {"this_property": ["Our DFT code, r²SCAN single point (10 atoms, 75 k-points): 5 s on 4 vCPUs (Intel Xeon 6975P-C).", "Our DFT code, HSE06 single point with band energies (10 atoms, 75 k-points, bands at 6 k-points): 44 s on 16 vCPUs (AMD EPYC).", "Our DFT code, r²SCAN single point with band energies (10 atoms, 6×6×6 k-mesh, bands at 4 k-points): 7 s on 4 vCPUs (Intel Xeon 6975P-C).", "Our DFT code, r²SCAN DFPT Γ-point phonons, permittivity and Born charges with their ground state (10 atoms, 5×5×5 k-mesh, further k-points of its own for the field's response): 14 s on 16 vCPUs (AMD EPYC).", "pydefect, finite-size charge corrections, 10 runs: 2 to 3 s each on 4 vCPUs, summing to 26 s.", "Its runs, timed or not, include those on the perfect crystal, and the semilocal search for the defect's structures."]}}